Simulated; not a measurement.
{"series": "NHNH* → NHN* + H*, on the clean faces of conductors", "what_changes": "the face", "about": "These values are gathered from the members' own records, and the series may have further members that aren't given here. A pair of members is compared in the methods that have both. The methods disagree on it if two put it in opposite orders, each by more than any stated margin, and it's otherwise too close to tell if one is within that margin. Signs are counted likewise. A percentage is null where the mean size is within the margin. Agreement between methods doesn't show that they're right.", "quantities": [{"quantity": "the reaction's energy, in eV", "methods_and_checks": ["Plane-wave PAW DFT. rev-vdW-DF2 made the structures and vibrations, from starts that learned potentials proposed, and r²SCAN+rVV10, optB88-vdW and RPBE are single points on those structures. optB88-vdW is close kin to rev-vdW-DF2, so their agreement shows little, and RPBE has no dispersion, so it binds large fragments too weakly. A star marks what is adsorbed. Each fragment is alone in its cell on a clean face, where a film that grows is crowded and rough. Energies are electronic, with no zero-point energy unless they say so. Against 9 binding energies of H, O and small molecules on Ru, Rh and Ir, derived from measurements, the mean absolute error was 0.33 eV (29% of the mean size) in rev-vdW-DF2, 0.49 (43%) in r²SCAN+rVV10, 0.33 (29%) in optB88-vdW and 0.29 (25%) in RPBE. In rev-vdW-DF2, all of them were too strong. RPBE's error is mostly that of NH₃ and two alkanes, which it binds too weakly or not at all. In rev-vdW-DF2, 7 differences between them of over 0.2 eV (0.61 on average) were 25% off, and 100% had the right sign. So rev-vdW-DF2 missed our pass mark (0.2 eV and 25%, with differences under 50% off and 85% right in sign). Trends between faces are barely tested. No measured case had a halogen, a precursor or a large ligand, or was on Mo or a compound."], "members": [{"member": "Cu(111)", "rev-vdW-DF2": 0.37, "r²SCAN+rVV10": 0.41, "optB88-vdW": 0.35, "RPBE": 0.18}, {"member": "HfN(100)", "rev-vdW-DF2": 0.34, "r²SCAN+rVV10": 0.17, "optB88-vdW": 0.23, "RPBE": 0.28}, {"member": "Ir(100)", "rev-vdW-DF2": 0.11, "r²SCAN+rVV10": 0.09, "optB88-vdW": 0.14, "RPBE": 0.12}, {"member": "Ir(111)", "rev-vdW-DF2": -0.06, "r²SCAN+rVV10": -0.12, "optB88-vdW": -0.09, "RPBE": -0.11}, {"member": "Ir(211)", "rev-vdW-DF2": -0.1, "r²SCAN+rVV10": -0.17, "optB88-vdW": -0.09, "RPBE": -0.13}, {"member": "Mo(110)", "rev-vdW-DF2": -0.49, "r²SCAN+rVV10": -0.55, "optB88-vdW": -0.47, "RPBE": -0.47}, {"member": "Mo(111)", "rev-vdW-DF2": -0.48, "r²SCAN+rVV10": -0.52, "optB88-vdW": -0.44, "RPBE": -0.21}, {"member": "Mo(321)", "rev-vdW-DF2": -0.46, "r²SCAN+rVV10": -0.48, "optB88-vdW": -0.46, "RPBE": -0.38}, {"member": "Ni(111)", "rev-vdW-DF2": -0.13, "r²SCAN+rVV10": 0.17, "optB88-vdW": -0.14, "RPBE": -0.25}, {"member": "Pt(111)", "rev-vdW-DF2": -0.21, "r²SCAN+rVV10": -0.23, "optB88-vdW": -0.2, "RPBE": -0.33}, {"member": "Rh(100)", "rev-vdW-DF2": 0.11, "r²SCAN+rVV10": 0.07, "optB88-vdW": 0.13, "RPBE": 0.11}, {"member": "Rh(111)", "rev-vdW-DF2": -0.17, "r²SCAN+rVV10": -0.21, "optB88-vdW": -0.17, "RPBE": -0.27}, {"member": "Rh(211)", "rev-vdW-DF2": -0.27, "r²SCAN+rVV10": -0.31, "optB88-vdW": -0.26, "RPBE": -0.3}, {"member": "Ru(0001)", "rev-vdW-DF2": -0.15, "r²SCAN+rVV10": -0.22, "optB88-vdW": -0.13, "RPBE": -0.17}, {"member": "Ru(10-11)", "rev-vdW-DF2": -0.14, "r²SCAN+rVV10": -0.21, "optB88-vdW": -0.07, "RPBE": -0.09}, {"member": "Ru(10-15)", "rev-vdW-DF2": -0.47, "r²SCAN+rVV10": -0.52, "optB88-vdW": -0.45, "RPBE": -0.48}, {"member": "TiN(100)", "rev-vdW-DF2": 0.93, "r²SCAN+rVV10": 0.83, "optB88-vdW": 0.84, "RPBE": 0.88}, {"member": "W(110)", "rev-vdW-DF2": -0.49, "r²SCAN+rVV10": -0.61, "optB88-vdW": -0.45, "RPBE": -0.48}, {"member": "β-Mo₂N(001)", "rev-vdW-DF2": -0.09, "r²SCAN+rVV10": -0.05, "optB88-vdW": -0.03, "RPBE": -0.03}, {"member": "ε-TaN(10-11)", "rev-vdW-DF2": -0.4, "r²SCAN+rVV10": -0.44, "optB88-vdW": -0.39, "RPBE": -0.27}], "agreement": {"margin": 0.05, "all methods but RPBE": {"on_each_member's_sign": {"agree": 18, "disagree": 1, "too_close_to_tell": 1}, "on_each_pair's_order": {"agree": 152, "disagree": 5, "too_close_to_tell": 33}}, "all methods": {"on_each_member's_sign": {"agree": 18, "disagree": 1, "too_close_to_tell": 1}, "on_each_pair's_order": {"agree": 139, "disagree": 13, "too_close_to_tell": 38}}, "r²SCAN+rVV10 against rev-vdW-DF2": {"on_each_member's_sign": {"agree": 18, "disagree": 1, "too_close_to_tell": 1}, "on_each_pair's_order": {"agree": 155, "disagree": 3, "too_close_to_tell": 32}, "mean_difference": -0.0325, "mean_absolute_difference_as_percent_of_the_mean_size": 23.6, "mean_absolute_difference_in_changes_between_members_as_percent_of_their_mean_size": 21.6}, "optB88-vdW against rev-vdW-DF2": {"on_each_member's_sign": {"agree": 19, "disagree": 0, "too_close_to_tell": 1}, "on_each_pair's_order": {"agree": 159, "disagree": 0, "too_close_to_tell": 31}, "mean_difference": 0.005, "mean_absolute_difference_as_percent_of_the_mean_size": 10.4, "mean_absolute_difference_in_changes_between_members_as_percent_of_their_mean_size": 11.9}, "RPBE against rev-vdW-DF2": {"on_each_member's_sign": {"agree": 19, "disagree": 0, "too_close_to_tell": 1}, "on_each_pair's_order": {"agree": 148, "disagree": 5, "too_close_to_tell": 37}, "mean_difference": -0.0075, "mean_absolute_difference_as_percent_of_the_mean_size": 23.6, "mean_absolute_difference_in_changes_between_members_as_percent_of_their_mean_size": 28.4}}}, {"quantity": "the barrier, as the rise from the reactants to the highest of them, the top and the products, in eV", "methods_and_checks": ["Plane-wave PAW DFT. rev-vdW-DF2 made the structures and vibrations, from starts that learned potentials proposed, and r²SCAN+rVV10, optB88-vdW and RPBE are single points on those structures. optB88-vdW is close kin to rev-vdW-DF2, so their agreement shows little, and RPBE has no dispersion, so it binds large fragments too weakly. A star marks what is adsorbed. Each fragment is alone in its cell on a clean face, where a film that grows is crowded and rough. Energies are electronic, with no zero-point energy unless they say so. Against 15 barriers of small molecules on Ru, Rh, Ir and NiAl, derived from measurements (three are those of functionals that match molecular beams, one of them RPBE), the mean absolute error was 0.41 eV (46% of the mean size) in rev-vdW-DF2, 0.50 (55%) in r²SCAN+rVV10, 0.35 (39%) in optB88-vdW and 0.16 (18%) in RPBE. On average rev-vdW-DF2 put the 7 from the gas 0.56 eV (77%) too low, the 5 splittings on the surface 0.29 eV (31%) too low and the 3 recombinations 0.28 eV (22%) too high. In rev-vdW-DF2, 29 differences between them of over 0.2 eV (0.87 on average) were 58% off, and 86% had the right sign. So rev-vdW-DF2 missed our pass mark (0.2 eV and 25%, with differences under 50% off and 85% right in sign). RPBE met it. Trends between faces are barely tested. No measured case had a halogen, a precursor or a large ligand, or was on Mo or a silicide."], "members": [{"member": "Cu(111)", "rev-vdW-DF2": 1.19, "r²SCAN+rVV10": 1.27, "optB88-vdW": 1.2, "RPBE": 1.15}, {"member": "HfN(100)", "rev-vdW-DF2": 1.3, "r²SCAN+rVV10": 1.33, "optB88-vdW": 1.3, "RPBE": 1.33}, {"member": "Ir(100)", "rev-vdW-DF2": 1.15, "r²SCAN+rVV10": 1.2, "optB88-vdW": 1.18, "RPBE": 1.14}, {"member": "Ir(111)", "rev-vdW-DF2": 0.87, "r²SCAN+rVV10": 0.9, "optB88-vdW": 0.88, "RPBE": 0.89}, {"member": "Ir(211)", "rev-vdW-DF2": 1.18, "r²SCAN+rVV10": 1.19, "optB88-vdW": 1.23, "RPBE": 1.3}, {"member": "Mo(110)", "rev-vdW-DF2": 1.17, "r²SCAN+rVV10": 1.21, "optB88-vdW": 1.21, "RPBE": 1.18}, {"member": "Mo(111)", "rev-vdW-DF2": 0.65, "r²SCAN+rVV10": 0.7, "optB88-vdW": 0.76, "RPBE": 0.87}, {"member": "Mo(321)", "rev-vdW-DF2": 1.04, "r²SCAN+rVV10": 1.13, "optB88-vdW": 1.1, "RPBE": 1.16}, {"member": "Ni(111)", "rev-vdW-DF2": 1.02, "r²SCAN+rVV10": 1.14, "optB88-vdW": 1.06, "RPBE": 1.02}, {"member": "Pt(111)", "rev-vdW-DF2": 0.72, "r²SCAN+rVV10": 0.79, "optB88-vdW": 0.72, "RPBE": 0.65}, {"member": "Rh(100)", "rev-vdW-DF2": 1.14, "r²SCAN+rVV10": 1.18, "optB88-vdW": 1.18, "RPBE": 1.14}, {"member": "Rh(111)", "rev-vdW-DF2": 0.86, "r²SCAN+rVV10": 0.88, "optB88-vdW": 0.89, "RPBE": 0.89}, {"member": "Rh(211)", "rev-vdW-DF2": 1.03, "r²SCAN+rVV10": 1.1, "optB88-vdW": 1.07, "RPBE": 1.04}, {"member": "Ru(0001)", "rev-vdW-DF2": 1.04, "r²SCAN+rVV10": 1.08, "optB88-vdW": 1.08, "RPBE": 1.03}, {"member": "Ru(10-11)", "rev-vdW-DF2": 0.99, "r²SCAN+rVV10": 1.01, "optB88-vdW": 1.04, "RPBE": 1.01}, {"member": "Ru(10-15)", "rev-vdW-DF2": 0.99, "r²SCAN+rVV10": 1.04, "optB88-vdW": 1.05, "RPBE": 0.99}, {"member": "TiN(100)", "rev-vdW-DF2": 1.52, "r²SCAN+rVV10": 1.52, "optB88-vdW": 1.57, "RPBE": 1.58}, {"member": "W(110)", "rev-vdW-DF2": 1.17, "r²SCAN+rVV10": 1.2, "optB88-vdW": 1.23, "RPBE": 1.17}, {"member": "β-Mo₂N(001)", "rev-vdW-DF2": 1.09, "r²SCAN+rVV10": 1.14, "optB88-vdW": 1.12, "RPBE": 1.11}, {"member": "ε-TaN(10-11)", "rev-vdW-DF2": 1.27, "r²SCAN+rVV10": 1.36, "optB88-vdW": 1.31, "RPBE": 1.24}], "agreement": {"margin": 0.05, "all methods but RPBE": {"on_each_member's_sign": {"agree": 20, "disagree": 0}, "on_each_pair's_order": {"agree": 148, "disagree": 0, "too_close_to_tell": 42}}, "all methods": {"on_each_member's_sign": {"agree": 20, "disagree": 0}, "on_each_pair's_order": {"agree": 138, "disagree": 3, "too_close_to_tell": 49}}, "r²SCAN+rVV10 against rev-vdW-DF2": {"on_each_member's_sign": {"agree": 20, "disagree": 0}, "on_each_pair's_order": {"agree": 149, "disagree": 0, "too_close_to_tell": 41}, "mean_difference": 0.049, "mean_absolute_difference_as_percent_of_the_mean_size": 4.6, "mean_absolute_difference_in_changes_between_members_as_percent_of_their_mean_size": 15.3}, "optB88-vdW against rev-vdW-DF2": {"on_each_member's_sign": {"agree": 20, "disagree": 0}, "on_each_pair's_order": {"agree": 153, "disagree": 0, "too_close_to_tell": 37}, "mean_difference": 0.0395, "mean_absolute_difference_as_percent_of_the_mean_size": 3.7, "mean_absolute_difference_in_changes_between_members_as_percent_of_their_mean_size": 11.9}, "RPBE against rev-vdW-DF2": {"on_each_member's_sign": {"agree": 20, "disagree": 0}, "on_each_pair's_order": {"agree": 143, "disagree": 2, "too_close_to_tell": 45}, "mean_difference": 0.025, "mean_absolute_difference_as_percent_of_the_mean_size": 3.8, "mean_absolute_difference_in_changes_between_members_as_percent_of_their_mean_size": 29.2}}}]}